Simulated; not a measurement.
{"formula": "HgCdTe2", "space_group": "R3m", "property": "vacancy", "of": {"defect": "Cd vacancy", "charge": 0}, "method": {"name": "r²SCAN+rVV10 supercell, relaxed in a fixed cell", "program": "dft", "known_error": "In 25 pure metals the vacancy's energy was 0.3 eV from the measured one on average and up to 1.1 eV off, and five vacancies other than O's in compounds with a gap were 0.2 to 1.1 eV too low; no alloy or metallic compound was checked, and of magnetic compounds only two oxides, whose O vacancies were 0.3 and 0.9 eV too high."}, "notes": ["It is in a supercell of 64 atoms that repeats every 13.0 Å.", "In the compound the chemical potential of Cd is at most its element's, and wherever it is lower, the vacancy costs less by as much.", "A hybrid might put the form with bonded anions lowest, since a functional without exact exchange favours holes that are spread out. HSE with 34.5% exact exchange and spin–orbit coupling puts the Te–Te pair of CdTe's Cd vacancy 0.52 eV under the tetrahedral form (Kavanagh et al., arXiv:2103.00984).", "This functional tends to spread holes that may really be localised, with a distortion and a deep level, and no starting structure was made to localise a single one.", "Only the neutral defect was calculated, though in a crystal with a gap a charged one may cost less.", "The values leave out spin–orbit coupling.", "The remaining notes are on the crystal's structure and ground state.", "With spin–orbit coupling a gap in r²SCAN+rVV10 is usually too narrow, so it needn't be nearer the real one than the gap without."], "caution": "Some of these results are doubtful; see the notes after them.", "values": {"formation_energy_with_its_atom_put_in_its_element_eV": 2.15, "the_same_with_no_atom_moved_eV": 2.78, "element_as": "hcp Cd (space group P6_3/mmc)", "change_of_net_moment_muB": 0.0}, "structure": {"cell": {"a": 4.615, "c": 22.558}, "sites": [["Hg", "3a", 0, 0, 0], ["Cd", "3a", 0, 0, 0.4997], ["Te", "3a", 0, 0, 0.1255], ["Te", "3a", 0, 0, 0.6249]], "relaxed_in": "r²SCAN+rVV10", "starting_structure": "a calculated one from the Materials Project"}, "ground_state": {"method": "r²SCAN+rVV10", "program": "dft", "energy_above_hull_meV_per_atom": 4, "magnetic_order": "none"}, "notes_on_the_results": {"notes": ["Relaxing moves the nearest atoms: 4 Te by 0.33 Å inwards on average.", "The crystal's gap in r²SCAN+rVV10 is 0.17 eV, and the vacancy leaves 2.0 holes in the valence band or near it. Electrons or holes crowd the band of so small a cell, and an estimate of that, 0.19 eV, has been taken off the energy. Even so, the vacancy's energy can lie 0.5 eV from a lone one's.", "A learned potential (PET-OMat) gave DFT its first guess, and found no other low minimum by pushing the atoms around this vacancy. From the undistorted crystal, DFT reached the same energy. Two further starting structures for DFT had a new bond between two of the vacancy's anions. Those gave no clearly lower form. Also relaxed: the same site from a starting structure with bonded anions, 0.22 eV higher (its largest move is Te's 0.93 Å and its shortest new contact is Te–Te at 2.81 Å); the same site from a starting structure with bonded anions, 0.56 eV higher (its largest move is Te's 0.90 Å and its shortest new contact is Te–Te at 2.82 Å).", "The remaining notes are on the crystal's structure and ground state.", "In r²SCAN+rVV10, a gap as narrow as this crystal's is often half the real one, or less."]}, "run_times": {"this_property": ["The learned potential PET-OMat, relaxations of a supercell with a vacancy (63 atoms, 1 defect position): 35 s on 16 vCPUs (AMD EPYC).", "r²SCAN+rVV10 relaxation in a fixed cell, 5 runs (4 k-points): from 38 s (63 atoms, 5 steps) to 99 s (63 atoms, 7 steps) on 16 vCPUs, summing to 5.2 min.", "r²SCAN+rVV10 single point, 10 runs (63 atoms): from 23 s (4 k-points) to 86 s (4 k-points, spin-polarised) on 16 vCPUs (AMD EPYC), summing to 9.1 min.", "r²SCAN+rVV10 single point, 2 runs (4 atoms): 5 s (64 k-points) and 21 s (432 k-points) on 4 vCPUs.", "Together these used 4.0 vCPU-hours.", "Its runs, timed or not, include those on the perfect crystal, but not any shared ones behind its element's energy."]}}